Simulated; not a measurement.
{"property": "formation energy and charge levels of a defect in a 2D semiconductor or insulator", "host": "monolayer WS₂ (2H)", "formula": "WS2", "defect": "Hf on a site of W", "symbol": "Hf_W", "series": ["Atoms on a site of W, in monolayer WS₂, with what is put in changing", "Monolayers with Hf on the site of a cation, with the host changing", "Hf_W in monolayer WS₂, with the biaxial strain changing"], "method": "Plane-wave PAW DFT in our DFT code, on a free-standing monolayer that repeats only in its plane, with no symmetry and no vibrations. r²SCAN+rVV10 made 60 rough relaxations in a cell of 48 sites at one k-point, from different sites, remade bonds, random moves and net spins, and from the lowest neutral shapes among 120 relaxations in the learned potential PET-MAD and in another. r²SCAN+rVV10 relaxed the lowest few at each charge in the main cell of 108 sites at Γ, and HSE06, which has no dispersion here, relaxed the lowest few of those, and each charge's shape at the next. r²SCAN+rVV10 also tried HSE06's lowest. rev-vdW-DF2 relaxed only r²SCAN+rVV10's lowest, or failing that HSE06's. Each of these three functionals has its own lattice, which is held. Forces were brought under 0.025 eV/Å. The charges from −2 to +2 were tried. The screened hybrid is a single point on HSE06's structure. It is r²SCAN with a share of exact exchange that follows the sheet's calculated screening, from 7% at short range to 100% at long range. Spin–orbit coupling is only in the values that name it, which are single points with any moment along the normal. Each listed charge's lowest state in the main cell was tested by our DFT code's search for lower electronic states. A charged cell is corrected to a lone defect by our own form of the dielectric-slab correction (after Komsa and others, Phys. Rev. X 4, 031044), with r²SCAN+rVV10's static polarisabilities and the far atoms' potentials.", "lab_check_and_known_error": "This kind missed its lab check for levels, sites and ionisation energies, and passed it for the type of doping. The levels were measured by tunnelling in Mo and W dichalcogenides on substrates, while these sheets are free, and are themselves uncertain by 0.1 to 0.35 eV. With spin–orbit shifts added, HSE06's one-electron levels missed 21 measured depths by 0.30 eV on average (14% of the gap, against a mark of 10%), mostly by being shallower, and ordered 87% of clearly different pairs rightly. Its charge transition levels missed 12 by 0.29 eV (15%), the screened hybrid's by 0.27 (14%), and both ordered only 55% rightly. HSE06 had the measured type of doping in 24 of 26 cases, and the site, shape or spin in 10 of 14, some of them measured on thicker crystals, and two hosts' ionisation energies missed by 3% on average. Before doubtful measurements were set aside those were 25 of 29, 10 of 15 and, for three hosts, 6%. No formation energy was checked against a measurement. In r²SCAN+rVV10, and mostly in Mo and W dichalcogenides, a cell about twice as large moved formation energies and levels by 0.02 eV on average (under 1% of the mean energy or gap), though a shallow carrier's can move by 0.2. In that functional VASP repeated 49 formation energies to 0.02 eV on average (0.7% of their mean size), and 99 levels to under 0.01 eV (0.3% of the gap). In 59 cases from across this kind, a search with three times the starts found an HSE06 state that was over 0.1 eV lower (4% of a typical gap) at 10 of 195 charges, by up to 0.85 eV, though at none in a Mo or W dichalcogenide.", "definitions": "A defect counts as named while its guests stay near their sites and no other atom leaves its own by most of a bond. Other defects of the same atoms, such as swaps, weren't searched in full. Charge transition levels are thermodynamic, between the lowest shapes and spins found at each charge, and include the weakly screened energy of charging a sheet in vacuum. Of the band gaps, only the screened hybrid's and G₀W₀'s have that energy too, so a level just beyond another method's edge (a negative depth) can be inside a free sheet's gap. The screened hybrid's depths can be a few tenths of an eV too large, as its gap is mostly wider than G₀W₀'s and lacks spin–orbit coupling. A substrate or a dielectric would narrow the gap, and make donors and acceptors shallower. A carrier spreads over the cell if its mean weight on the outer half of the atoms is over 60% of that on all. A charge that is only such a carrier isn't counted, and a method that doesn't hold a charge has no value for its levels. A defect that is positive at mid-gap acts as a donor, and one that is negative as an acceptor, while a neutral one may still be a deep trap. There two charges are given where a level lies within 0.1 eV, and a neutral defect's spread carrier counts as given up. The screening length is 2π times the in-plane polarisability. One-electron levels are Kohn–Sham eigenvalues above that method's valence band, aligned by the far atoms with no charge correction. They're among the ten bands on either side of the last filled one, less those that spread over the cell. Without spin or spin–orbit coupling each holds two electrons. HSE06's solid reservoirs have r²SCAN+rVV10's cells, which are scaled to its own minimum unless they hold layers, chains or molecules. In a limit that is rich in one of the host's elements, the monolayer sets the other's, and no further compound is considered. A method in which the monolayer is unstable against its elements has no such limits. Heights count from the bent sheet, and nearest atoms are in Å from the defect's middle, with z along the normal. Moments are Hirshfeld's. A small v is a vacancy.", "notes": ["Hf_W(+1) has another spin within 0.05 eV in HSE06, so its spin is undecided.", "Hf_W(0) has another spin within 0.05 eV in HSE06, so its spin is undecided.", "Hf_W(0) has opposed moments in HSE06, which favours them, so it may be a broken-symmetry stand-in for the true spin state. Its largest moment is 0.3 μB there, and 0.2 in r²SCAN+rVV10.", "In HSE06 the level to the charge +2 lies well inside the valence band, and isn't listed."], "host_values": {"lattice_constants_Å": {"HSE06": [3.159], "r²SCAN+rVV10": [3.17], "rev-vdW-DF2": [3.173]}, "bonds_in_HSE06_Å": {"W–S": [2.4]}, "band_gap_eV": {"HSE06": 2.36, "screened hybrid": 2.93, "r²SCAN+rVV10": 1.97, "rev-vdW-DF2": 1.86, "r²SCAN+rVV10 with spin–orbit coupling": 1.71, "G₀W₀ from r²SCAN, on HSE06's structure": 2.7}, "valence_band_from_the_vacuum_eV": {"HSE06": -6.11, "screened hybrid": -6.43, "r²SCAN+rVV10": -5.95, "rev-vdW-DF2": -5.93, "r²SCAN+rVV10 with spin–orbit coupling": -5.72}, "static_screening_length_in_r²SCAN+rVV10_Å": 37.7, "formation_energy_eV_per_formula_unit": {"HSE06": -2.74, "r²SCAN+rVV10": -2.55, "rev-vdW-DF2": -2.49}}, "formation_energy_when_neutral_eV": {"from hcp Hf and bcc W": {"HSE06": -0.29, "r²SCAN+rVV10": -0.6, "rev-vdW-DF2": -0.35}, "on the two limits": "They are lower bounds, since a guest's own compounds with the host's elements may form first, which can raise them by several eV.", "W-rich, with Hf from hcp Hf": {"HSE06": -0.29, "r²SCAN+rVV10": -0.6, "rev-vdW-DF2": -0.35}, "S-rich, with Hf from hcp Hf": {"HSE06": -3.03, "r²SCAN+rVV10": -3.15, "rev-vdW-DF2": -2.84}}, "charge_with_the_Fermi_level_at_mid_gap": {"HSE06": "-1", "screened hybrid": "-1", "r²SCAN+rVV10": "-1", "rev-vdW-DF2": "-1"}, "charges_stable_within_the_gap": {"HSE06": [0, -1, -2], "screened hybrid": [1, 0, -1, -2]}, "charge_transition_levels": [{"transition": "(+1/0)", "caution": "Some of these results are doubtful; see the notes after them.", "from_the_vacuum_eV": {"HSE06": -6.2, "screened hybrid": -6.2, "r²SCAN+rVV10": -6.14, "r²SCAN+rVV10 with spin–orbit coupling": -5.99}, "above_the_valence_band_eV": {"HSE06": -0.09, "screened hybrid": 0.23, "r²SCAN+rVV10": -0.19, "r²SCAN+rVV10 with spin–orbit coupling": -0.26}, "below_the_conduction_band_eV": {"HSE06": 2.45, "screened hybrid": 2.7, "r²SCAN+rVV10": 2.17, "r²SCAN+rVV10 with spin–orbit coupling": 1.98}, "notes_on_the_results": {"caution": ["The defect overlaps its images, so this value depends on the cell's size. In r²SCAN+rVV10 it moves by -0.15 eV from Γ to the zone's boundary."]}}, {"transition": "(0/-1)", "from_the_vacuum_eV": {"HSE06": -5.26, "screened hybrid": -5.28, "r²SCAN+rVV10": -5.24, "rev-vdW-DF2": -5.29, "r²SCAN+rVV10 with spin–orbit coupling": -5.18}, "above_the_valence_band_eV": {"HSE06": 0.85, "screened hybrid": 1.15, "r²SCAN+rVV10": 0.71, "rev-vdW-DF2": 0.64, "r²SCAN+rVV10 with spin–orbit coupling": 0.54}, "below_the_conduction_band_eV": {"HSE06": 1.51, "screened hybrid": 1.77, "r²SCAN+rVV10": 1.26, "rev-vdW-DF2": 1.22, "r²SCAN+rVV10 with spin–orbit coupling": 1.17}}, {"transition": "(-1/-2)", "from_the_vacuum_eV": {"HSE06": -4.24, "screened hybrid": -4.24, "r²SCAN+rVV10": -4.19, "rev-vdW-DF2": -4.25, "r²SCAN+rVV10 with spin–orbit coupling": -4.17}, "above_the_valence_band_eV": {"HSE06": 1.87, "screened hybrid": 2.19, "r²SCAN+rVV10": 1.77, "rev-vdW-DF2": 1.68, "r²SCAN+rVV10 with spin–orbit coupling": 1.55}, "below_the_conduction_band_eV": {"HSE06": 0.49, "screened hybrid": 0.74, "r²SCAN+rVV10": 0.21, "rev-vdW-DF2": 0.19, "r²SCAN+rVV10 with spin–orbit coupling": 0.16}}], "agreement_of_the_methods": "HSE06, r²SCAN+rVV10 and rev-vdW-DF2 agree on the sign of the formation energy from the elements, and span 0.31 eV, or 52% of the largest. HSE06, screened hybrid, r²SCAN+rVV10 and rev-vdW-DF2 agree on its charge at mid-gap. From the vacuum, the 3 functionals' (+1/0) levels span 0.06 eV, or 3% of HSE06's gap. From the vacuum, the 4 functionals' (0/-1) levels span 0.05 eV, or 2% of HSE06's gap. From the vacuum, the 4 functionals' (-1/-2) levels span 0.06 eV, or 3% of HSE06's gap.", "states": [{"charge": 1, "method": "HSE06", "net_spin_μB": 1, "structure": "One Hf lies on a site of W, with 6 S at 2.50 Å and 6 W at 3.24 Å.", "largest_moments_μB": ["W 0.26", "W 0.26", "W -0.24", "W -0.24", "W 0.23", "W 0.23", "Hf 0.10"], "Bader_charges_e": ["Hf +2.01"], "one_electron_levels_in_the_gap_eV": {"HSE06": ["0.57: up, empty, 53% on W, 37% on S, 10% on Hf", "0.45: down, empty, 61% on W, 32% on S, 7% on Hf", "0.69: down, empty, 50% on W, 38% on S, 11% on Hf"], "r²SCAN+rVV10 with spin–orbit coupling": ["0.02: filled", "0.11 (×2): empty", "0.25: empty"]}, "charge_correction_eV": 0.75, "nearest_atoms": ["Hf 0.00 0.00 0.00", "S 0.00 1.94 1.57", "S 0.00 1.94 -1.57", "S 1.69 -0.98 -1.56", "S -1.69 -0.98 -1.57", "S 1.69 -0.98 1.57", "S -1.69 -0.98 1.57", "W -1.65 -2.80 0.00", "W 1.65 -2.80 0.00", "W 3.24 -0.04 0.00", "W 1.60 2.82 0.00", "W -3.24 -0.04 0.00", "W -1.60 2.82 0.00"], "next_states_found": [{"higher_by_eV": {"HSE06": 0.02}, "net_spin_μB": 3, "structure": "One Hf lies on a site of W, with 6 S at 2.50 Å and 6 W at 3.25 Å."}]}, {"charge": 0, "method": "HSE06", "net_spin_μB": 0, "structure": "One Hf lies on a site of W, with 6 S at 2.49 (×4) and 2.51 (×2) Å and 6 W at 3.19 (×2), 3.24 (×2) and 3.27 (×2) Å.", "largest_moments_μB": ["W 0.26", "W -0.26", "W 0.20", "W -0.20"], "Bader_charges_e": ["Hf +1.99"], "one_electron_levels_in_the_gap_eV": {"HSE06": ["0.12: up, filled, 63% on W, 32% on S, 5% on Hf", "0.71: up, empty, 52% on W, 38% on S, 11% on Hf", "0.12: down, filled, 63% on W, 32% on S, 5% on Hf", "0.71: down, empty, 52% on W, 38% on S, 11% on Hf"], "r²SCAN+rVV10 with spin–orbit coupling": ["0.08 (×2): filled", "0.22 (×2): empty"]}, "nearest_atoms": ["Hf 0.00 0.00 0.01", "S -1.71 -0.99 -1.55", "S 1.66 -0.99 1.58", "S 1.66 -0.99 -1.57", "S -0.03 1.93 1.58", "S -0.03 1.93 -1.57", "S -1.71 -0.99 1.56", "W 3.19 -0.01 0.00", "W 1.58 2.77 0.00", "W 1.63 -2.80 0.00", "W -1.61 2.81 0.00", "W -3.27 -0.05 0.00", "W -1.67 -2.80 0.00"], "next_states_found": [{"higher_by_eV": {"HSE06": 0.03}, "net_spin_μB": 2, "structure": "One Hf lies on a site of W, with 6 S at 2.49 (×4) and 2.51 (×2) Å and 6 W at 3.18 (×2), 3.24 (×2) and 3.27 (×2) Å."}]}, {"charge": -1, "method": "HSE06", "net_spin_μB": 1, "structure": "One Hf lies on a site of W, with 6 S at 2.50 Å and 6 W at 3.21 (×4) and 3.23 (×2) Å.", "largest_moments_μB": ["W 0.14", "W 0.14", "Hf 0.12", "W 0.09", "W 0.09", "W 0.06", "W 0.06"], "Bader_charges_e": ["Hf +1.96"], "one_electron_levels_in_the_gap_eV": {"HSE06": ["0.17 (×2): up, filled, 65% on W, 32% on S", "0.28: up, filled, 48% on W, 41% on S, 11% on Hf", "0.28: down, filled, 62% on W, 31% on S, 6% on Hf", "0.31: down, filled, 61% on W, 32% on S, 7% on Hf", "0.86: down, empty, 49% on W, 41% on S, 11% on Hf"], "r²SCAN+rVV10 with spin–orbit coupling": ["0.12: filled", "0.23: filled", "0.37: empty"]}, "charge_correction_eV": 0.79, "nearest_atoms": ["Hf 0.00 0.00 0.00", "S 1.67 -0.96 1.58", "S 1.67 -0.96 -1.58", "S -0.01 1.95 -1.57", "S -1.69 -0.96 -1.57", "S -0.01 1.95 1.57", "S -1.69 -0.96 1.57", "W 1.61 -2.77 0.00", "W 3.20 0.00 0.00", "W 1.58 2.80 0.00", "W -1.63 -2.77 0.00", "W -1.60 2.81 0.00", "W -3.23 -0.02 0.00"]}, {"charge": -2, "method": "HSE06", "net_spin_μB": 0, "structure": "One Hf lies on a site of W, with 6 S at 2.49 Å and 6 W at 3.20 Å.", "Bader_charges_e": ["Hf +1.95"], "one_electron_levels_in_the_gap_eV": {"HSE06": ["0.36 (×2): filled, 61% on W, 33% on S, 6% on Hf", "0.57: filled, 48% on W, 41% on S, 11% on Hf"], "r²SCAN+rVV10 with spin–orbit coupling": ["0.02 (×2): filled", "0.33 (×2): filled", "0.41 (×2): filled"]}, "charge_correction_eV": 3.19, "nearest_atoms": ["Hf 0.00 0.00 0.00", "S 0.00 1.92 1.59", "S 0.00 1.92 -1.59", "S -1.66 -0.96 1.59", "S -1.66 -0.96 -1.59", "S 1.66 -0.96 1.60", "S 1.66 -0.96 -1.59", "W 1.61 -2.77 0.00", "W 1.59 2.78 0.00", "W -1.60 2.78 0.00", "W 3.20 -0.01 0.00", "W -3.20 -0.01 0.00", "W -1.61 -2.77 0.00"]}], "run_times": ["r²SCAN+rVV10 single point in our DFT code (48 atoms): 13 s on 4 vCPUs (AMD EPYC).", "r²SCAN+rVV10 rough relaxations of the search, up to eight in turn, in our DFT code, 16 runs (48 atoms): 33 to 1,022 s each on 4 vCPUs (AMD EPYC, Intel Xeon).", "relaxations with a learned potential, and not DFT (48 atoms): 9 s on one shared H100.", "relaxations with the learned potential PET-MAD, and not DFT (48 atoms): 132 s on 16 vCPUs (AMD EPYC).", "r²SCAN+rVV10 single point in our DFT code, 6 runs (108 atoms): 21 to 67 s each on 16 vCPUs (AMD EPYC).", "r²SCAN+rVV10 relaxation in our DFT code, 8 runs (108 atoms): 30 to 134 s each on 16 vCPUs (AMD EPYC).", "HSE06 single point in our DFT code (108 atoms): 15 s on one H200.", "HSE06 relaxation in our DFT code (108 atoms): 14 s on one H100.", "HSE06 relaxation in our DFT code, 7 runs (108 atoms): 13 to 22 s each on one H200.", "HSE06 relaxation in our DFT code (108 atoms): 199 s on 16 vCPUs (AMD EPYC).", "HSE06 search for a lower electronic state in our DFT code (108 atoms): 6,886 s on 32 vCPUs (Intel Xeon).", "screened hybrid single point in our DFT code (108 atoms): 20 s on one H200.", "screened hybrid single point with a search for a lower electronic state in our DFT code, 2 runs (108 atoms): 39 to 73 s each on one H100.", "rev-vdW-DF2 single point in our DFT code (108 atoms): 19 s on 16 vCPUs (AMD EPYC).", "rev-vdW-DF2 relaxation with a search for a lower electronic state in our DFT code, 5 runs (108 atoms): 39 to 213 s each on 16 vCPUs (AMD EPYC).", "HSE06 search for a lower electronic state in our DFT code, 3 runs (108 atoms): 27 to 46 s each on one H200.", "r²SCAN+rVV10 search for a lower electronic state in our DFT code, 4 runs (108 atoms): 149 to 240 s each on 16 vCPUs (AMD EPYC).", "r²SCAN+rVV10 spin–orbit single point in our DFT code (108 atoms): 9 s on one H200.", "r²SCAN+rVV10 spin–orbit single point with a search for a lower electronic state in our DFT code, 3 runs (108 atoms): 29 to 33 s each on one H200.", "screened hybrid single point with a search for a lower electronic state in our DFT code, 3 runs (108 atoms): 30 to 73 s each on one H200.", "HSE06 search for a lower electronic state in our DFT code (108 atoms): 37 s on one H100.", "r²SCAN+rVV10 spin–orbit single point with a search for a lower electronic state in our DFT code (108 atoms): 21 s on one H100."]}